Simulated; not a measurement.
{"series": "The ions of TaHClₙ, in the gas", "what_changes": "the number of Cl ligands, n", "about": "These values are gathered from the members' own records, and the series may have further members that aren't given here. A pair of members is compared in the methods that have both. The methods disagree on it if two put it in opposite orders, each by more than any stated margin, and it's otherwise too close to tell if one is within that margin. Signs are counted likewise. A percentage is null where the mean size is within the margin. Agreement between methods doesn't show that they're right.", "quantities": [{"quantity": "the vertical ionisation energy, in eV", "methods_and_checks": ["Single points in PySCF, in a triple-zeta basis with diffuse functions (quadruple zeta for CCSD(T)), on ωB97X-D3(BJ) structures, with a shared spin–orbit shift and, unless the value is vertical, zero-point energy. A member may never have been made. The check that follows covers only the members that are marked as within it. On 24 measured vertical ionisation energies of transition metals' compounds (d⁰ and d¹⁰ halides and oxides, metallocenes and two carbonyls), ωB97M-V is off by a mean of 0.22 eV (2.3%), which passes the limit of 5% that was set beforehand, as do its trends."], "members": [{"member": "TaH", "note": "The methods disagree on the spin of TaH: the quintet is lower in PBE0-D3(BJ) and r²SCAN-D4, by up to 0.21 eV. The relaxed TaH is taken as the triplet in every method. The spin–orbit shift, which is only rough for a transition metal's ions, is 0.16 eV for this value.", "ωB97M-V": 7.33, "PBE0-D3(BJ)": 7.09, "r²SCAN-D4": 7.21, "B2GP-PLYP-D3(BJ)": 7.22, "CCSD(T)": 7.32}, {"member": "TaHCl", "note": "The doublet of TaHCl lies too close to its quartet to be sure of its spin.", "ωB97M-V": 7.73, "PBE0-D3(BJ)": 7.8, "r²SCAN-D4": 7.77, "B2GP-PLYP-D3(BJ)": 7.68, "CCSD(T)": 7.74}, {"member": "TaHCl2", "ωB97M-V": 8.1, "PBE0-D3(BJ)": 8.1, "r²SCAN-D4": 8.04, "B2GP-PLYP-D3(BJ)": 7.99, "CCSD(T)": 8.05}, {"member": "TaHCl3", "ωB97M-V": 7.84, "PBE0-D3(BJ)": 7.75, "r²SCAN-D4": 7.64, "B2GP-PLYP-D3(BJ)": 7.62, "CCSD(T)": 7.67}, {"member": "TaHCl4", "ωB97M-V": 10.85, "PBE0-D3(BJ)": 10.54, "r²SCAN-D4": 10.33, "B2GP-PLYP-D3(BJ)": 10.67, "CCSD(T)": 10.81}], "agreement": {"margin": 0.05, "all methods": {"on_each_member's_sign": {"agree": 5, "disagree": 0}, "on_each_pair's_order": {"agree": 9, "disagree": 1}}, "PBE0-D3(BJ) against ωB97M-V": {"on_each_member's_sign": {"agree": 5, "disagree": 0}, "on_each_pair's_order": {"agree": 9, "disagree": 0, "too_close_to_tell": 1}, "mean_difference": -0.114, "mean_absolute_difference_as_percent_of_the_mean_size": 1.7, "mean_absolute_difference_in_changes_between_members_as_percent_of_their_mean_size": 13.5}, "r²SCAN-D4 against ωB97M-V": {"on_each_member's_sign": {"agree": 5, "disagree": 0}, "on_each_pair's_order": {"agree": 9, "disagree": 1}, "mean_difference": -0.172, "mean_absolute_difference_as_percent_of_the_mean_size": 2.2, "mean_absolute_difference_in_changes_between_members_as_percent_of_their_mean_size": 17.0}, "B2GP-PLYP-D3(BJ) against ωB97M-V": {"on_each_member's_sign": {"agree": 5, "disagree": 0}, "on_each_pair's_order": {"agree": 9, "disagree": 1}, "mean_difference": -0.134, "mean_absolute_difference_as_percent_of_the_mean_size": 1.6, "mean_absolute_difference_in_changes_between_members_as_percent_of_their_mean_size": 5.5}, "CCSD(T) against ωB97M-V": {"on_each_member's_sign": {"agree": 5, "disagree": 0}, "on_each_pair's_order": {"agree": 9, "disagree": 1}, "mean_difference": -0.052, "mean_absolute_difference_as_percent_of_the_mean_size": 0.7, "mean_absolute_difference_in_changes_between_members_as_percent_of_their_mean_size": 5.4}}}, {"quantity": "the adiabatic ionisation energy, in eV", "methods_and_checks": ["Single points in PySCF, in a triple-zeta basis with diffuse functions (quadruple zeta for CCSD(T)), on ωB97X-D3(BJ) structures, with a shared spin–orbit shift and, unless the value is vertical, zero-point energy. A member may never have been made. Each ion has the lowest form that any start reached. Other isomers weren't searched for, and may lie lower. The check that follows covers only the members that are marked as within it. On 23 measured adiabatic ionisation energies of transition metals' compounds (small oxides, carbonyls, Cp compounds and three monofluorides), ωB97M-V is off by a mean of 0.22 eV (2.9%), which passes the limit of 5% that was set beforehand, as do its trends."], "members": [{"member": "TaH", "note": "The methods disagree on the spin of TaH: the quintet is lower in PBE0-D3(BJ) and r²SCAN-D4, by up to 0.21 eV. The relaxed TaH is taken as the triplet in every method. The spin–orbit shift, which is only rough for a transition metal's ions, is 0.16 eV for this value.", "ωB97M-V": 7.33, "PBE0-D3(BJ)": 7.09, "r²SCAN-D4": 7.21, "B2GP-PLYP-D3(BJ)": 7.22, "CCSD(T)": 7.32}, {"member": "TaHCl", "note": "The doublet of TaHCl lies too close to its quartet to be sure of its spin.", "ωB97M-V": 7.44, "PBE0-D3(BJ)": 7.48, "r²SCAN-D4": 7.45, "B2GP-PLYP-D3(BJ)": 7.4, "CCSD(T)": 7.48}, {"member": "TaHCl2", "ωB97M-V": 7.83, "PBE0-D3(BJ)": 7.81, "r²SCAN-D4": 7.76, "B2GP-PLYP-D3(BJ)": 7.75, "CCSD(T)": 7.85}, {"member": "TaHCl3", "ωB97M-V": 7.44, "PBE0-D3(BJ)": 7.35, "r²SCAN-D4": 7.27, "B2GP-PLYP-D3(BJ)": 7.26, "CCSD(T)": 7.34}, {"member": "TaHCl4", "ωB97M-V": 9.68, "PBE0-D3(BJ)": 9.44, "r²SCAN-D4": 9.35, "B2GP-PLYP-D3(BJ)": 9.46, "CCSD(T)": 9.62}], "agreement": {"margin": 0.05, "all methods": {"on_each_member's_sign": {"agree": 5, "disagree": 0}, "on_each_pair's_order": {"agree": 8, "disagree": 0, "too_close_to_tell": 2}}, "PBE0-D3(BJ) against ωB97M-V": {"on_each_member's_sign": {"agree": 5, "disagree": 0}, "on_each_pair's_order": {"agree": 9, "disagree": 0, "too_close_to_tell": 1}, "mean_difference": -0.11, "mean_absolute_difference_as_percent_of_the_mean_size": 1.6, "mean_absolute_difference_in_changes_between_members_as_percent_of_their_mean_size": 15.3}, "r²SCAN-D4 against ωB97M-V": {"on_each_member's_sign": {"agree": 5, "disagree": 0}, "on_each_pair's_order": {"agree": 9, "disagree": 0, "too_close_to_tell": 1}, "mean_difference": -0.136, "mean_absolute_difference_as_percent_of_the_mean_size": 1.8, "mean_absolute_difference_in_changes_between_members_as_percent_of_their_mean_size": 15.3}, "B2GP-PLYP-D3(BJ) against ωB97M-V": {"on_each_member's_sign": {"agree": 5, "disagree": 0}, "on_each_pair's_order": {"agree": 8, "disagree": 0, "too_close_to_tell": 2}, "mean_difference": -0.126, "mean_absolute_difference_as_percent_of_the_mean_size": 1.6, "mean_absolute_difference_in_changes_between_members_as_percent_of_their_mean_size": 9.0}, "CCSD(T) against ωB97M-V": {"on_each_member's_sign": {"agree": 5, "disagree": 0}, "on_each_pair's_order": {"agree": 8, "disagree": 0, "too_close_to_tell": 2}, "mean_difference": -0.022, "mean_absolute_difference_as_percent_of_the_mean_size": 0.6, "mean_absolute_difference_in_changes_between_members_as_percent_of_their_mean_size": 7.1}}}, {"quantity": "the adiabatic electron affinity, in eV", "methods_and_checks": ["Single points in PySCF, in a triple-zeta basis with diffuse functions (quadruple zeta for CCSD(T)), on ωB97X-D3(BJ) structures, with a shared spin–orbit shift and, unless the value is vertical, zero-point energy. A member may never have been made. Each ion has the lowest form that any start reached. Other isomers weren't searched for, and may lie lower. The check that follows covers only the members that are marked as within it. On 36 measured adiabatic electron affinities of transition metals' compounds (mostly oxides and carbonyls, with only two halides), ωB97M-V is off by a mean of 0.20 eV (9.8%), which passes the limit of 12% that was set beforehand, as do its trends."], "members": [{"member": "TaH", "note": "The methods disagree on the spin of TaH: the quintet is lower in PBE0-D3(BJ) and r²SCAN-D4, by up to 0.21 eV. The relaxed TaH is taken as the triplet in every method.", "ωB97M-V": 0.7, "PBE0-D3(BJ)": 0.89, "r²SCAN-D4": 0.77, "B2GP-PLYP-D3(BJ)": 0.65, "CCSD(T)": 0.79}, {"member": "TaHCl", "note": "The methods disagree on the spin of TaHCl⁻: the quintet is lower in PBE0-D3(BJ) and r²SCAN-D4, by up to 0.13 eV. The relaxed TaHCl⁻ is taken as the triplet in every method. The doublet of TaHCl lies too close to its quartet to be sure of its spin.", "ωB97M-V": 1.48, "PBE0-D3(BJ)": 1.17, "r²SCAN-D4": 1.09, "B2GP-PLYP-D3(BJ)": 1.39, "CCSD(T)": 1.46}, {"member": "TaHCl2", "note": "The doublet of TaHCl2⁻ lies too close to its quartet to be sure of its spin.", "ωB97M-V": 1.09, "PBE0-D3(BJ)": 1.14, "r²SCAN-D4": 1.1, "B2GP-PLYP-D3(BJ)": 1.01, "CCSD(T)": 1.07}, {"member": "TaHCl3", "ωB97M-V": 1.72, "PBE0-D3(BJ)": 1.63, "r²SCAN-D4": 1.57, "B2GP-PLYP-D3(BJ)": 1.57, "CCSD(T)": 1.65}, {"member": "TaHCl4", "ωB97M-V": 2.31, "PBE0-D3(BJ)": 2.09, "r²SCAN-D4": 1.97, "B2GP-PLYP-D3(BJ)": 2.07, "CCSD(T)": 2.18}], "agreement": {"margin": 0.05, "all methods": {"on_each_member's_sign": {"agree": 5, "disagree": 0}, "on_each_pair's_order": {"agree": 9, "disagree": 0, "too_close_to_tell": 1}}, "PBE0-D3(BJ) against ωB97M-V": {"on_each_member's_sign": {"agree": 5, "disagree": 0}, "on_each_pair's_order": {"agree": 9, "disagree": 0, "too_close_to_tell": 1}, "mean_difference": -0.076, "mean_absolute_difference_as_percent_of_the_mean_size": 11.8, "mean_absolute_difference_in_changes_between_members_as_percent_of_their_mean_size": 33.0}, "r²SCAN-D4 against ωB97M-V": {"on_each_member's_sign": {"agree": 5, "disagree": 0}, "on_each_pair's_order": {"agree": 9, "disagree": 0, "too_close_to_tell": 1}, "mean_difference": -0.16, "mean_absolute_difference_as_percent_of_the_mean_size": 13.2, "mean_absolute_difference_in_changes_between_members_as_percent_of_their_mean_size": 33.0}, "B2GP-PLYP-D3(BJ) against ωB97M-V": {"on_each_member's_sign": {"agree": 5, "disagree": 0}, "on_each_pair's_order": {"agree": 10, "disagree": 0}, "mean_difference": -0.122, "mean_absolute_difference_as_percent_of_the_mean_size": 8.4, "mean_absolute_difference_in_changes_between_members_as_percent_of_their_mean_size": 11.7}, "CCSD(T) against ωB97M-V": {"on_each_member's_sign": {"agree": 5, "disagree": 0}, "on_each_pair's_order": {"agree": 10, "disagree": 0}, "mean_difference": -0.03, "mean_absolute_difference_as_percent_of_the_mean_size": 4.5, "mean_absolute_difference_in_changes_between_members_as_percent_of_their_mean_size": 12.7}}}, {"quantity": "the peak of the total cross section for ionisation by electrons, in Å²", "methods_and_checks": ["The binary-encounter-Bethe (BEB) model, on PySCF's Hartree–Fock orbitals with its threshold moved to DFT's ionisation energy, or on G₀W₀'s levels from ωB97X-D3(BJ). Both have core potentials beyond Ne. On 1 measured peak cross section of a transition metal's compound, BEB on Hartree–Fock's levels is off by 0.30 Å² (2.0%), but that is too few to judge."], "members": [{"member": "TaH", "note": "The methods disagree on the spin of TaH: the quintet is lower in PBE0-D3(BJ) and r²SCAN-D4, by up to 0.21 eV. The relaxed TaH is taken as the triplet in every method.", "BEB on Hartree–Fock's levels": 6.77, "BEB on G₀W₀'s levels": 8.09}, {"member": "TaHCl", "note": "The doublet of TaHCl lies too close to its quartet to be sure of its spin.", "BEB on Hartree–Fock's levels": 9.16, "BEB on G₀W₀'s levels": 10.3}, {"member": "TaHCl2", "BEB on Hartree–Fock's levels": 11.2, "BEB on G₀W₀'s levels": 12.6}, {"member": "TaHCl3", "BEB on Hartree–Fock's levels": 13.5, "BEB on G₀W₀'s levels": 15.4}, {"member": "TaHCl4", "BEB on Hartree–Fock's levels": 15.8, "BEB on G₀W₀'s levels": 18.2}], "agreement": {"BEB on G₀W₀'s levels against BEB on Hartree–Fock's levels": {"on_each_member's_sign": {"agree": 5, "disagree": 0}, "on_each_pair's_order": {"agree": 10, "disagree": 0}, "mean_difference": 1.63, "mean_absolute_difference_as_percent_of_the_mean_size": 14.5, "mean_absolute_difference_in_changes_between_members_as_percent_of_their_mean_size": 13.8}}}, {"quantity": "the mean static electronic polarisability, in Å³", "methods_and_checks": ["ωB97M-V without its VV10 term, in PySCF, with all electrons in x2c-TZVPPall and diffuse functions. The polarisability is the electronic part alone, from the dipole in small static fields. The check that follows covers only the members that are marked as within it. On 16 measured polarisabilities (of hydrides, halides, three metallocenes and OsO4), ωB97M-V is off by a mean of 0.31 Å³ (3.6%), which passes the limit of 6% that was set beforehand, as do its trends."], "members": [{"member": "TaH", "note": "The methods disagree on the spin of TaH: the quintet is lower in PBE0-D3(BJ) and r²SCAN-D4, by up to 0.21 eV. The relaxed TaH is taken as the triplet in every method.", "ωB97M-V": 11.5}, {"member": "TaHCl", "note": "The doublet of TaHCl lies too close to its quartet to be sure of its spin.", "ωB97M-V": 10.4}, {"member": "TaHCl2", "ωB97M-V": 10.9}, {"member": "TaHCl3", "ωB97M-V": 13.0}, {"member": "TaHCl4", "ωB97M-V": 15.1}]}]}